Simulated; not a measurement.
{"formula": "Tl3Fe2Br8", "space_group": "P1", "property": "relaxed structure and formation energy", "method": {"name": "r²SCAN+U+rVV10 (U = 2.5 eV on Fe)", "program": "our DFT code", "known_error": "On oxides and halides with a U in our tests, it missed measured formation enthalpies by 0.03 eV per atom and volumes by 2% on average. Its competing phases and elements may have used any of our builds. Put on one zero, their energies agreed within 0.13 meV per atom in nine of ten, but about one magnetic run in fifty ended in another state."}, "notes": ["A learned potential took the relaxation's first steps, and DFT finished it. No distortion of lower symmetry was looked for, except any that an order of spins or orbitals brings, so the crystal may be unstable against one.", "The values with spin–orbit coupling rest on a further run, with no atom moved and the spins started along c. All the others leave it out. In our tests on six compounds, our DFT code and VASP differed by 0.01 eV per atom on average in the coupling's effect on the formation energy.", "The hull is built from a list of measured and predicted phases of these elements, in the same method. Most of those were relaxed by a learned potential and then loosely by DFT, which in a few left the potential's cell as it was.", "The energies of the metals with a U, and of O₂, F₂ and Cl₂, each have a shift that is fitted to measured formation enthalpies.", "A label such as Tl1 counts that element's sites, in the structure's order.", "The formation energy is relative to hcp Tl, Fe's fitted energy and solid Br₂.", "Our list of phases has no other structure of this formula, so none was compared.", "Its gap is called direct or indirect in the zone of the magnetic cell, which is twice as large as the crystal's primitive cell and folds its bands.", "In our tests on five chlorides and bromides, the gap in r²SCAN with a U was up to 1.5 eV too narrow.", "r²SCAN+U+rVV10 can choose the wrong magnetic order, or give one to a crystal that really has none.", "With a U, an order of the d orbitals can distort a crystal far more than it really does."], "caution": "Some of these results are doubtful; see the notes after them.", "values": {"formation_energy_eV_per_atom": -0.8, "energy_above_hull_meV_per_atom": 62, "band_gap_eV": 1.19, "gap_is_direct": true, "least_direct_gap_eV": 1.19, "density_g_per_cm3": 5.26, "volume_Å3_per_atom": 33.11, "magnetic_order": "antiferromagnetic", "kind_of_order_is_decided_in_this_method": true, "net_moment_μB_per_formula_unit": 0.0, "formation_energy_with_spin_orbit_eV_per_atom": -0.758, "band_gap_with_spin_orbit_eV": 1.17, "dimensions_of_bonding": 3, "is_polar": true, "nearest_neighbours_Å": {"Fe–Br": 2.33, "Tl–Br": 3.1}, "neighbours": {"Tl1": "8 Br at 3.10 to 3.82 Å and 1 Tl at 3.55 Å", "Tl2": "7 Br at 3.19 to 3.59 Å and 1 Tl at 3.55 Å [1 more Br at 4.21 Å]", "Tl3": "8 Br at 3.22 to 3.54 Å", "Fe1": "4 Br at 2.33 to 2.37 Å [FeBr₄ tetrahedron, angles 106 to 112°]", "Fe2": "4 Br (2 at 2.43 and 2 at 2.52 Å) [FeBr₄, with angles of 93 to 126°]", "Br1, Br2 and Br3": "1 Fe at 2.33 to 2.52 Å and 3 Tl at 3.23 to 3.59 Å", "Br4": "1 Fe at 2.35 Å and 3 Tl (2 at 3.49 and 1 at 3.70 Å)", "Br5, Br7 and Br8": "1 Fe at 2.36 to 2.43 Å and 2 Tl at 3.19 to 3.54 Å", "Br6": "1 Fe at 2.52 Å and 3 Tl (1 at 3.10, 1 at 3.22 and 1 at 3.40 Å)"}, "lowest_mixture_of_other_formulas": [{"formula": "TlFeBr3", "space_group": "Pnma", "share_of_atoms": 0.769, "formation_energy_eV_per_atom": -0.907, "structure_is_from": "the Materials Project"}, {"formula": "Tl2Br3", "space_group": "C2/c", "share_of_atoms": 0.128, "formation_energy_eV_per_atom": -0.826, "structure_is_from": "the Materials Project"}, {"formula": "TlBr3", "space_group": "C2/m", "share_of_atoms": 0.103, "formation_energy_eV_per_atom": -0.577, "structure_is_by_analogy": true}], "energy_above_that_mixture_meV_per_atom": 62}, "structure": {"cell": {"a": 7.659, "b": 7.869, "c": 8.365, "alpha": 70.95, "beta": 74.88, "gamma": 65.96}, "sites": [["Tl", "1a", 0, 0, 0], ["Tl", "1a", 0.2205, 0.4934, 0.0749], ["Tl", "1a", 0.6097, 0.3573, 0.5568], ["Fe", "1a", 0.329, 0.948, 0.3719], ["Fe", "1a", 0.9027, 0.591, 0.7062], ["Br", "1a", 0.0188, 0.1634, 0.305], ["Br", "1a", 0.2096, 0.3143, 0.7811], ["Br", "1a", 0.3218, 0.7956, 0.6627], ["Br", "1a", 0.4421, 0.7265, 0.2033], ["Br", "1a", 0.522, 0.1396, 0.2985], ["Br", "1a", 0.6912, 0.4044, 0.8956], ["Br", "1a", 0.7721, 0.8907, 0.7938], ["Br", "1a", 0.9065, 0.6414, 0.4026]], "relaxed_in": "r²SCAN+U+rVV10 (U = 2.5 eV on Fe)", "before_relaxation": {"source": "a calculated one from the Alexandria database", "space_group": "C2/m", "cell": {"a": 14.165, "b": 9.33, "c": 8.113, "beta": 111.84}, "sites": [["Tl", "2a", 0, 0, 0], ["Tl", "4h", 0, 0.2872, 0.5], ["Fe", "4i", 0.3091, 0, 0.8612], ["Br", "4i", 0.1236, 0, 0.7169], ["Br", "4i", 0.3442, 0, 0.1721], ["Br", "8j", 0.1339, 0.2869, 0.2364]]}}, "notes_on_the_results": {"notes": ["The crystal's relaxation began in space group C2/m with 13 atoms in the primitive cell, and didn't keep that symmetry.", "Through their 8 Br, Tl1 and Tl3 each share a face with 1 Tl, edges with 4 Tl and 2 Fe, and corners with 4 Tl and 4 Fe. Through its 7 Br, Tl2 shares faces with 2 Tl, edges with 4 Tl and 1 Fe, and corners with 5 Fe. Through its 4 Br, Fe1 shares edges with 3 Tl, and corners with 6 Tl. Through its 4 Br, Fe2 shares edges with 2 Tl, and corners with 7 Tl.", "Occupations of the d shells' natural orbitals, out of 1 for each spin, with U = 2.5 eV on Fe: Fe2, majority 1.00 × 4, 0.99 and minority 0.99, 0.12, 0.09, 0.06, 0.04; Fe1, majority 1.00 × 5 and minority 0.28, 0.26, 0.25, 0.13 × 2.", "The electrons with a U may settle in several states, and this is the lowest that a search found in this cell. The orbitals with a U have less symmetry than the starting structure, and the atoms were free to follow."]}, "run_times": {"relaxation_and_ground_state": ["The learned potential PET-OMat, first guess at the structure, which DFT may not use (13 atoms): 10 s on 4 vCPUs (AMD EPYC).", "Our DFT code, r²SCAN+U+rVV10 single point, 3 runs (13 atoms): from 33 s to 51 s (both of those: 24 k-points, spin-polarised) on 4 vCPUs (Intel Xeon), summing to 2.2 min.", "Our DFT code, r²SCAN+U+rVV10 single point, 35 runs (spin-polarised): from 13 s (26 atoms, 18 k-points, light settings) to 80 s (13 atoms, 3×3×3 k-mesh) on 16 vCPUs, summing to 16 min.", "Our DFT code, r²SCAN+U+rVV10 search for the lowest filling of the orbitals, 2 runs (13 atoms, spin-polarised, light settings): 3.1 min (8 k-points) and 14 min (6 k-points) on 4 vCPUs (Intel Xeon).", "Our DFT code, r²SCAN+U+rVV10 search for the lowest filling of the orbitals (26 atoms, 4 k-points, spin-polarised, light settings): 98 s on 16 vCPUs (Intel Xeon).", "Our DFT code, r²SCAN+U+rVV10 relaxation, 8 runs (spin-polarised): from 53 s (13 atoms, 3×3×3 k-mesh, 11 steps) to 5.0 min (26 atoms, 48 k-points, 2 steps) on 16 vCPUs, summing to 15 min.", "Our DFT code, r²SCAN+U+rVV10 single point with band energies, 3 runs (26 atoms, spin-polarised): from 40 s (8 k-points, bands at 13 k-points) to 2.4 min (48 k-points, bands at 83 k-points) on 16 vCPUs (Intel Xeon), summing to 4.7 min.", "Our DFT code, r²SCAN+U+rVV10+SOC single point with band energies (26 atoms, 8 k-points, bands at 13 k-points): 58 s on 16 vCPUs (AMD EPYC).", "Together these used 11 vCPU-hours."]}}